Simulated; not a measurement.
{"reaction": "[Cu(OH)(H₂O)₅]²⁺ + H⁺ + e⁻ ⇌ [Cu(H₂O)₆]²⁺", "what": "Reduction of Cu(III) with only water's ligands, at a net charge of +2, to Cu(II), with a proton for each electron", "about": "An equilibrium in water at 25 °C and infinite dilution, of the sort that decides what wet etches, cleans and polishes dissolve and keep in solution. A complex here has one central atom, and is given in its lowest form found, with whatever number of bound waters that has. Ions and ligands are crossed to fill series, so many of these species would really precipitate, polymerise or react further, or form too slowly to be seen, and none of that is considered.", "series": ["Reduction of M(III) with only water's ligands, at a net charge of +2, to M(II), with a proton for each electron", "Reduction of Cu(III) with only water's ligands, at a net charge of q, to Cu(II), with a proton for each electron"], "method": {"solvent": "There are two models of the water, both inside a continuum. The fuller one gives each solute 12 explicit outer waters, beyond any that are bound to its centre. The other has no outer waters. The continuum has no hydrogen bonds, and hydrates small or highly charged ions too weakly, so without outer waters a reaction that neutralises charge is often too favourable by many powers of ten.", "structures": "The learned potential OrbMol-v2, with a cheap continuum and corrections from DFT, searched the number of bound waters, the donors, the protons' places, the shape and the conformation. The lowest forms were then relaxed in B3LYP-D4 by PySCF, in C-PCM water with SMD's radii, with def2-SVP on H to F, def2-TZVP on heavier atoms (less the main groups' f functions), and diffuse functions on N, chalcogens and halogens. They were ranked by their free energy in ωB97M-V, the main method, less 8 kJ/mol for each bound water, which is our estimate of its gain from outer waters. The lowest was given outer waters, as were any close second and any likely form with one or two more bound waters, which may last only among outer ones. The lowest of those was then taken, by that method and the potential's vibrations, or by DFT's own where those were in doubt. It's used in every method. The model with no outer waters uses the form from which that cluster was begun, which needn't be its own lowest. Except under its clusters, a species is described below as it is with no outer waters.", "outer_waters": "The learned potential searched about 250 arrangements of the outer waters on that form, and B3LYP-D4 relaxed the whole of the likeliest cluster in which the solute keeps its protons and ligands. Its vibrations are from one-sided differences of DFT's forces, less the potential's estimate of their anharmonic error. A solute X has the chemical potential of X(H₂O)₁₂, less that of (H₂O)₁₂ at a twelfth of the liquid's concentration. One minimum so stands for the liquid's many arrangements. Bound waters may come off as it relaxes, which leaves more than 12 outer ones, and those further ones are subtracted at water's own chemical potential. The solute's conformation isn't searched again among the waters, so it may keep an inner hydrogen bond that they would really open. A free ligand, or an ion with only water's ligands, usually has the mean of two or three independent searches. Any CCSD(T) value with outer waters is ωB97M-V's, plus what CCSD(T) changes in the reaction without them, in which each proton is for this counted as H₃O⁺ less H₂O. There is none if a species has another form among the waters.", "free_energies": "All methods share the terms for nuclear motion: a rigid rotor with B3LYP-D4's unscaled harmonic vibrations, from differences of its forces, with Grimme's free-rotor entropy for modes under about 100 cm⁻¹. Small imaginary wavenumbers, which waters' nearly free turns often give, count as real. The terms include the spin's multiplicity and the symmetry number, which for a complex and its clusters is that of its donors on the nearest ideal polyhedron, halved if it's chiral and its ligand isn't. A linear complex has the whole molecule's, if that is larger. Other forms, conformers and orbital degeneracy aren't counted. Solutes are at 1 mol/L, and water is the pure liquid.", "energies": "Final energies are single points by PySCF, in the def2-TZVPD basis with density fitting, in SMD's continuum of water at 25 °C, with SMD18's radii for Br and I and at least 2 Å for each metal. Elements past Kr have def2's scalar-relativistic core potentials, and there is no other relativity, no spin–orbit coupling and no counterpoise correction. The second continuum is C-PCM, with 1.2 times the van der Waals radii (1.32 Å for H, and at least 2.4 Å for metals) and no surface tensions. The values in a vacuum are on the same structures. There most ions with two or more negative charges don't bind their last electrons, which only the basis holds in. Open shells are unrestricted. Several fillings of the centre's open shell were tried where its levels lie close.", "water": "With outer waters, a water molecule's chemical potential is the step from (H₂O)₁₂ to (H₂O)₁₃, by the means of about 16 searches of each. Without them, it's that of one molecule in the continuum, at 55.34 mol/L.", "electrons": "The electron is at the standard hydrogen electrode, with H₂ gas at 1 bar calculated in the same method.", "properties": "Charges, spins and Wiberg's bond orders are of ωB97M-V's orbitals in SMD, in intrinsic atomic orbitals that are built on the free atoms' Hartree–Fock orbitals. The frontier levels are that calculation's too, where the lowest empty one is often a diffuse state, and the dipole is about the centre of mass.", "tests": "Of 464 species that were searched again with twice the starts, 13 came out over 14 kJ/mol lower with outer waters, which is 2.5 powers of ten in a constant, and 13 as much higher. The largest fall was 25 kJ/mol. Of 925 searches of outer waters on ions that had several, 1 ended over 25 kJ/mol above their middle one, or the lower of two. Such a stray is left out, but wouldn't be noticed in a complex with a ligand, which nearly always has only one. In 189 reactions with no outer waters, ωB97M-V/def2-QZVPPD was 2.9 kJ/mol from the main method on average (4.2% of their free energies' mean size). In 189 reactions with no outer waters, ωB97M-V by Psi4 was 0.9 kJ/mol from the main method on average (1.3% of their free energies' mean size).", "runs": "The runs below include those on rival forms, whose warnings needn't apply to the forms that are used."}, "no_value_with_outer_waters": "No cluster of [Cu(OH)(H₂O)₅]²⁺ lasted in DFT: in 15 attempts, a hydroxide or hydronium ion split off.", "results": [{"model": "with no outer waters", "equation": "[Cu(OH)(H₂O)₅]²⁺ + H⁺ + e⁻ ⇌ [Cu(H₂O)₆]²⁺", "known_error": "Against 76 potentials that were measured, or follow from measured constants, ωB97M-V's values with no outer waters were 0.47 V off on average (83% of their mean size), with a mean error of +0.43. The other methods' average misses were: PBE0-D3(BJ) 0.36, r²SCAN-D4 0.27, LC-ωPBE-D3(BJ) 0.44, CCSD(T) 0.29 (on 12). Between like-charged cases that differ only in the ion or the ligand, the 104 changes were off by 29% of their measured mean size, and 99% of the 83 of 0.2 V or more had the right sign. Within one oxidation state, the 46 changes were off by 18% of their measured mean size, and 100% of the 35 of 0.2 V or more had the right sign. The check of ωB97M-V, whose marks were 0.3 V, 50% and 85%, was missed. For the 7 with this case's charges, the mean error was +0.40, with a standard deviation of 0.06. For the 47 with only water's ligands, the mean error was +0.43, with a standard deviation of 0.37. Too few have this ion to give an error for those.", "standard potential against the hydrogen electrode, in V": {"ωB97M-V": 2.82, "PBE0-D3(BJ)": 2.77, "r²SCAN-D4": 2.68, "LC-ωPBE-D3(BJ)": 2.8}, "agreement": "The 4 methods agree in sign, and span 0.14, or 5% of ωB97M-V's value. They share the structures and the model of the water, whose errors aren't in that spread.", "in_another_continuum": {"ωB97M-V in C-PCM": 2.88}}], "change_per_unit_of_pH_V": -0.059, "free_energy's_parts_kJ_per_mol, with H₂ as the reductant": {"ωB97M-V energy in a vacuum": -334.8, "ωB97M-V SMD solvation": 24.1, "B3LYP-D4 nuclear motion, with spin and symmetry": 38.6, "total with no outer waters": -272.1}, "species": [{"species": "[Cu(OH)(H₂O)₅]²⁺", "spin": "triplet", "spins_tried": ["singlet", "triplet"], "ωB97M-V_⟨S²⟩": 2.004, "coordination_number": 6, "shape": "octahedral", "opposite_each_other": ["H₂O and H₂O", "H₂O and H₂O", "H₂O and OH"], "bonds_to_the_centre": [{"donor": "H₂O", "B3LYP-D4_lengths_Å": [2.013, 2.014, 2.023, 2.024, 2.285], "ωB97M-V_bond_orders": [0.18, 0.18, 0.18, 0.18, 0.08]}, {"donor": "OH", "B3LYP-D4_lengths_Å": [2.413], "ωB97M-V_bond_orders": [0.07]}], "ωB97M-V_charges_e": {"Cu": 1.48, "H₂O, on average": 0.1, "OH": 0.03}, "ωB97M-V_spin_on_the_centre": 0.8, "most_positive_proton": {"on": "O", "ωB97M-V_charge_e": 0.444, "B3LYP-D4_bond_length_Å": 0.973}, "ωB97M-V_levels_eV": {"highest filled": -11.189, "lowest empty": -2.342}, "ωB97M-V_dipole_D": 7.08, "ωB97M-V_SMD_solvation_energy_kJ_per_mol": -944.0, "B3LYP-D4_zero_point_energy_kJ_per_mol": 351.8, "symmetry_number": 4, "searched": {"relaxations by the learned potential": 660, "constitutions ranked by DFT": 20, "forms that DFT began to relax": 18}, "other_forms": [{"form": "[Cu(OH)(H₂O)₄]²⁺", "spin": "triplet", "shape": "square pyramidal", "donors": {"H₂O": 4, "OH": 1}, "free_energy_above_it_with_no_outer_waters_kJ_per_mol": {"ωB97M-V": 12.4, "PBE0-D3(BJ)": 8.5, "r²SCAN-D4": -8.6, "LC-ωPBE-D3(BJ)": 7.4}}, {"form": "[Cu(OH)(H₂O)₅]²⁺", "spin": "singlet", "shape": "octahedral", "donors": {"H₂O": 5, "OH": 1}, "free_energy_above_it_with_no_outer_waters_kJ_per_mol": {"ωB97M-V": 68.5, "PBE0-D3(BJ)": 59.2, "r²SCAN-D4": -10.6, "LC-ωPBE-D3(BJ)": 62.2}}], "B3LYP-D4_harmonic_wavenumbers_cm⁻¹": "56 77 80 84 89 91 96 106 114 132 151 164 174 174 186 195 216 228 319 377 385 396 402 431 511 519 525 531 667 676 695 704 1574 1583 1584 1587 1588 3644 3724 3728 3728 3732 3761 3797 3800 3802 3802 3838", "B3LYP-D4_atoms_Å": "Cu 0.000 0.000 0.000; O 1.855 -0.586 -0.518; O 0.413 -0.363 2.218; O -0.471 0.458 -2.322; O -1.875 0.625 0.381; O -0.713 -1.863 -0.344; O 0.684 1.898 0.145; H 2.129 -1.435 -0.129; H 2.547 0.053 -0.273; H 1.048 -1.072 2.411; H -0.371 -0.580 2.747; H 0.272 0.157 -2.894; H -2.516 -0.102 0.470; H -1.963 1.155 1.192; H -0.737 -2.413 0.458; H -0.198 -2.372 -0.994; H 0.021 2.574 -0.076; H 0.991 2.116 1.042"}, {"species": "[Cu(H₂O)₆]²⁺", "spin": "doublet", "spins_tried": ["doublet"], "ωB97M-V_⟨S²⟩": 0.751, "coordination_number": 6, "shape": "octahedral", "bonds_to_the_centre": [{"donor": "H₂O", "B3LYP-D4_lengths_Å": [2.022, 2.025, 2.027, 2.028, 2.302, 2.309], "ωB97M-V_bond_orders": [0.18, 0.18, 0.18, 0.18, 0.07, 0.07]}], "ωB97M-V_charges_e": {"Cu": 1.49, "H₂O, on average": 0.09}, "ωB97M-V_spin_on_the_centre": 0.81, "most_positive_proton": {"on": "O", "ωB97M-V_charge_e": 0.442, "B3LYP-D4_bond_length_Å": 0.973}, "ωB97M-V_levels_eV": {"highest filled": -11.1, "lowest empty": -1.126}, "ωB97M-V_dipole_D": 3.8, "ωB97M-V_SMD_solvation_energy_kJ_per_mol": -919.8, "B3LYP-D4_zero_point_energy_kJ_per_mol": 385.2, "B3LYP-D4_symmetric_stretch_of_the_bonds_to_the_centre_cm⁻¹": 373, "symmetry_number": 24, "searched": {"relaxations by the learned potential": 264, "constitutions ranked by DFT": 8, "forms that DFT began to relax": 6}, "other_forms": [{"form": "[Cu(H₂O)₅]²⁺", "spin": "doublet", "shape": "square pyramidal", "donors": {"H₂O": 5}, "free_energy_above_it_with_no_outer_waters_kJ_per_mol": {"ωB97M-V": 5.5, "PBE0-D3(BJ)": 2.9, "r²SCAN-D4": 5.8, "LC-ωPBE-D3(BJ)": -0.2}}, {"form": "[Cu(H₂O)₄]²⁺", "spin": "doublet", "shape": "square planar", "donors": {"H₂O": 4}, "free_energy_above_it_with_no_outer_waters_kJ_per_mol": {"ωB97M-V": 33.1, "PBE0-D3(BJ)": 29.0, "r²SCAN-D4": 35.6, "LC-ωPBE-D3(BJ)": 23.6}}], "B3LYP-D4_harmonic_wavenumbers_cm⁻¹": "23i 51 75 76 89 93 99 109 116 127 140 146 168 176 179 189 199 218 305 309 373 390 392 405 415 497 503 518 525 637 658 678 700 1572 1575 1575 1578 1580 1582 3730 3732 3734 3736 3763 3763 3804 3805 3805 3809 3840 3841", "B3LYP-D4_atoms_Å": "Cu 0.000 0.000 0.000; O 0.685 1.268 1.423; O 2.115 -0.189 -0.890; O -0.692 -1.271 -1.412; O -0.298 1.597 -1.212; O 0.341 -1.538 1.278; O -2.110 0.199 0.915; H 1.148 2.044 1.064; H -1.235 1.751 -1.424; H -0.480 -1.940 1.610; H -2.271 1.051 1.351; H 2.272 -1.020 -1.365; H -1.284 -0.848 -2.057; H -1.193 -2.022 -1.050; H 1.310 0.848 2.039; H 2.835 -0.133 -0.242; H -2.848 0.096 0.293; H 0.154 1.518 -2.070; H 0.851 -2.267 0.887", "its_clusters_with_outer_waters": [{"hydrogen_bonds_given_to_the_outer_waters": 12, "hydrogen_bonds_taken_from_them": 5, "ωB97M-V_charge_on_them_e": 0.58, "B3LYP-D4_bonds_to_the_centre_Å": {"H₂O": [2.018, 2.023, 2.03, 2.035, 2.403, 2.435]}, "ωB97M-V_chemical_potential_less_that_with_no_outer_waters_kJ_per_mol": -25.5}, {"hydrogen_bonds_given_to_the_outer_waters": 12, "hydrogen_bonds_taken_from_them": 4, "ωB97M-V_charge_on_them_e": 0.6, "B3LYP-D4_bonds_to_the_centre_Å": {"H₂O": [1.963, 1.994, 2.066, 2.082, 2.33, 2.508]}, "ωB97M-V_chemical_potential_less_that_with_no_outer_waters_kJ_per_mol": -27.8}, {"hydrogen_bonds_given_to_the_outer_waters": 12, "hydrogen_bonds_taken_from_them": 4, "ωB97M-V_charge_on_them_e": 0.62, "B3LYP-D4_bonds_to_the_centre_Å": {"H₂O": [2.004, 2.019, 2.022, 2.033, 2.425, 2.428]}, "ωB97M-V_chemical_potential_less_that_with_no_outer_waters_kJ_per_mol": -25.9}], "the_first_cluster's_B3LYP-D4_atoms_Å": "Cu 0.000 0.000 0.000; O 0.526 1.273 1.491; O 2.285 -0.179 -0.722; O -0.543 -1.228 -1.530; O -0.313 1.638 -1.146; O 0.258 -1.586 1.221; O -2.322 0.202 0.705; H 1.252 1.906 1.218; H -0.896 1.423 -1.912; H -0.615 -1.926 1.547; H -2.385 1.088 1.126; H 2.403 -1.016 -1.213; H -0.977 -0.690 -2.239; H -1.236 -1.889 -1.252; H 0.917 0.765 2.251; H 2.928 -0.164 0.022; H -2.971 0.167 -0.030; H 0.542 1.969 -1.524; H 0.737 -2.371 0.823; O 2.217 2.247 -1.849; H 2.416 1.304 -1.616; H 2.590 2.411 -2.728; O 3.808 0.430 1.506; H 4.775 0.424 1.566; H 3.548 1.368 1.342; O -2.575 -2.819 -0.803; H -2.650 -3.741 -1.092; H -2.570 -2.830 0.183; O 1.815 -2.492 -2.186; H 0.909 -2.108 -2.177; H 1.980 -2.809 -3.087; O 1.788 -0.374 3.248; H 1.338 -1.044 2.694; H 2.624 -0.187 2.765; O -3.911 -0.485 -1.484; H -3.626 -1.416 -1.331; H -4.877 -0.501 -1.549; O 2.596 2.804 0.831; H 2.585 2.862 -0.149; H 2.656 3.725 1.182; O -2.289 -2.200 1.838; H -2.705 -2.390 2.692; H -2.482 -1.252 1.615; O 1.516 -3.705 0.231; H 2.366 -3.844 0.676; H 1.744 -3.416 -0.685; O -1.879 2.549 2.076; H -1.946 3.377 1.577; H -0.957 2.239 1.933; O 2.731 5.307 1.938; H 2.022 5.904 1.651; H 3.550 5.788 1.740; O -1.941 0.538 -3.027; H -2.068 0.623 -3.983; H -2.802 0.248 -2.637"}], "notes_on_the_results": {"doubts": ["[Cu(OH)(H₂O)₅]²⁺: Its OH has a spin population of 1.0 in ωB97M-V, and so is largely a radical. The centre's oxidation state is only formal."]}, "run_times": ["a search by a learned potential (OrbMol-v2, with a cheap continuum), with single points by B3LYP-D4 in C-PCM water in PySCF, 5 runs (3 to 19 atoms): 18 to 200 s each on 8 vCPUs (AMD EPYC, Intel Xeon).", "relaxation of the likeliest forms by B3LYP-D4 in C-PCM water, in PySCF, 5 runs (15 to 19 atoms): 180 to 1,357 s each on 8 vCPUs (AMD EPYC).", "a search by a learned potential (OrbMol-v2, with a cheap continuum), with single points and forces by B3LYP-D4 in C-PCM water in PySCF, 3 runs (18 to 19 atoms): 134 to 230 s each on 8 vCPUs (AMD EPYC).", "relaxation of the likeliest forms by B3LYP-D4 in C-PCM water, in PySCF (3 atoms): 17 s on 4 vCPUs (AMD EPYC).", "vibrations by B3LYP-D4 in C-PCM water, in PySCF, 2 runs (2 to 3 atoms): 5 to 7 s each on 4 vCPUs (AMD EPYC).", "def2-TZVPD single points in PySCF, in four functionals in SMD water, and in ωB97M-V also in C-PCM and a vacuum, 14 runs (2 to 19 atoms): 5 to 741 s each on 4 vCPUs (AMD EPYC, Intel Xeon).", "vibrations by B3LYP-D4 in C-PCM water, in PySCF, 6 runs (13 to 19 atoms): 98 to 415 s each on 16 vCPUs (AMD EPYC, Intel Xeon).", "a search of outer waters by a learned potential (OrbMol-v2, with a cheap continuum), 6 runs (54 to 55 atoms): 794 to 1,164 s each on 32 vCPUs (AMD EPYC).", "relaxation with outer waters by B3LYP-D4 in C-PCM water, in PySCF, 6 runs (54 to 55 atoms): 913 to 1,263 s each on 16 vCPUs (AMD EPYC, Intel Xeon).", "vibrations with outer waters by B3LYP-D4 in C-PCM water, in PySCF, 9 runs (55 atoms): 1,742 to 2,006 s each on 32 vCPUs (AMD EPYC, Intel Xeon).", "def2-TZVPD single points in PySCF, in three functionals in SMD water, 3 runs (55 atoms): 1,244 to 1,498 s each on 16 vCPUs (AMD EPYC).", "relaxation by B3LYP-D4 in C-PCM water, in PySCF (2 atoms): 17 s on 4 vCPUs (AMD EPYC)."]}